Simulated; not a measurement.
{"formula": "FeCO3", "space_group": "C2/c", "property": "how the gap and the moments change with volume and pressure", "method": {"name": "a calculation under pressure, starting from the crystal as relaxed in PBE+U (U = 3.5 eV on Fe)", "program": "our DFT code", "run_in": "PBE+U", "as_run": ["Our DFT code calculated the response to pressure, in PBE+U."], "in_general": "The crystal is held at 2% less and more volume, or 1% if its gap is narrow, with its shape and atoms relaxed, in the ground state's own method and magnetic order. The gap is that method's own, and not a hybrid's. No slope counts where the two sides differ widely, as when another band edge or spin state takes over. Our DFT code or VASP gives each cell's forces, stress, moments and levels. Our DFT code relaxes the atoms, and our own scripts do so for VASP, whose stress they correct for its cutoff. They also choose the cells and take differences."}, "notes": ["These calculations were built for searches that have targets. A number that is said to meet or count for no target, or not to be judged, is one that we don't rely on."], "values": {"gap's_slope_with_the_logarithm_of_the_volume_in_eV": null, "gap's_slope_with_pressure_in_meV_per_GPa": null, "least_direct_gap's_slope_with_the_logarithm_of_the_volume_in_eV": 2.84, "growth_of_the_moments_for_1%_more_volume_in_%": 0.07, "bulk_modulus_under_hydrostatic_pressure_in_GPa": 98}, "structure": {"cell": {"a": 8.148, "b": 4.801, "c": 5.88, "beta": 117.47}, "sites": [["Fe", "4c", 0.25, 0.25, 0], ["C", "4e", 0, 0.2466, 0.25], ["O", "4e", 0, 0.9767, 0.25], ["O", "8f", 0.1368, 0.3813, 0.2478]], "relaxed_in": "PBE+U (U = 3.5 eV on Fe)", "starting_structure": "a measured one from the Crystallography Open Database"}, "notes_on_the_results": {"notes": ["Our DFT code calculated the response to pressure, in PBE+U.", "Under pressure: with 2% less and more volume (steps of 0.02 in ln V), and the shape and atoms relaxed, in the same magnetic order, the pressure changes by +2.10 and −1.82 GPa, which is a bulk modulus of 97.9 GPa. Each 1% of volume changes a by 0.15%, b by 0.29% and c by 0.35%.", "The PBE+U gap changes by −57 meV when squeezed and by +66 meV when stretched. Those make no single slope. The squeezed side alone gives a dE/d ln V of 2.85 eV and the stretched side 3.30, and neither counts for a target.", "The least direct gap changes by −53 meV when squeezed and by +60 meV when stretched, so its dE/d ln V is 2.84 eV and its dE/dP is −29.0 meV per GPa.", "The integral of the spin density's size, which is 0.77 μB per atom, changes by −0.15% when squeezed and by +0.15% when stretched, so d ln m/d ln V is 0.07."]}, "run_times": {"this_calculation": ["Our DFT code, PBE+U relaxation in a fixed cell, 9 runs (10 atoms, 384 k-points, spin-polarised): from 42 s (3 steps) to 4.2 min (7 steps) on 16 vCPUs (AMD EPYC), summing to 19 min.", "Our DFT code, PBE+U single point with band energies, 3 runs (10 atoms, 384 k-points, bands at 124 k-points, spin-polarised): 25 to 39 s each on 16 vCPUs (AMD EPYC), summing to 94 s.", "Together these used 5.5 vCPU-hours."]}}